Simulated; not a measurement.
{"series": "interstitial O beside site 220 in a stack of nitrided SiO₂ on Si(110), and in stacks of the same bonding, by the channel's share of Ge", "what_changes": "the channel's share of Ge", "about": "These values are gathered from the members' own records, and the series may have further members that aren't given here. A pair of members is compared in the methods that have both. The methods disagree on it if two put it in opposite orders, each by more than any stated margin, and it's otherwise too close to tell if one is within that margin. Signs are counted likewise. A percentage is null where the mean size is within the margin. Agreement between methods doesn't show that they're right.", "quantities": [{"quantity": "the formation energy of charge 0, in eV, with atoms exchanged with their elements", "methods_and_checks": ["Plane-wave PAW DFT, with waves that fade out about a cutoff of 510 eV and end at 561, the one k-point (¼, ¼, ¼) and 0.01 eV of Gaussian smearing. The meta-GGA r²SCAN and the screened hybrid HSE06 each relaxed all the atoms, at a fixed lattice. Each cell is a periodic stack of 200 to 350 atoms or so, and a charge's images are corrected for in a model of layered dielectrics. Each charge has the lowest form that a search found near that site with the charge kept at the defect. Where a level lies outside the stack's gap, one of its charges is only metastable, and may lie several eV over a form that gives its carrier to the bands. A layer's band edges are calculated apart, in the same functional on a k-mesh, and lined up by the potential at its inner atoms. They are the bulk material's, and lack a thin layer's confinement, though a monolayer's are those of the lone sheet. A crystal's have r²SCAN's shift from spin–orbit coupling, which nothing else has, and a glass's lie in the tails of its bands. Against 10 measured levels of dangling bonds at Si and SiC under SiO₂, HSE06 was 0.58 eV off on average (28% of the gap). That failed our check, as it did no better between like cases than predicting no change. On Si its +1/0 levels were on average 0.31 eV too low (28%), and its 0/−1 levels 0.13 eV too high (12%). On SiC those of a C adatom over a second-layer C, which may not be the measured centre, were 2.01 eV too high (62%). Against 46 measured levels of main-group defects in bulk crystals, placed in the middle of such stacks' channels, HSE06 gave a value for 43, and was 0.13 eV off on average (7% of the gap). That missed our marks, but beat predicting no change between like cases. Against 24 measured levels of transition metals placed likewise, HSE06 was 0.18 eV off on average (13% of the gap). That passed our check. Against 9 measured levels in insulators, which are less surely assigned, HSE06 gave a value for 7, and was 0.54 eV off on average (8% of the insulator's calculated gap), mostly too low. That missed our marks, but beat predicting no change between like cases. Against 36 measured valence offsets at insulators, HSE06 was 0.73 eV off on average (36% of their size), mostly too low. That missed our marks, but beat predicting no change between like cases. HSE06's isotropic hyperfine couplings were a median of 22% from 9 measured ones. That missed our marks, but beat predicting no change between like cases."], "members": [{"member": "0%: interstitial O, 1.9 Å into the Si from interface 1, Si(110) under nitrided SiO₂ (started beside O220), from the valence edge of Si", "HSE06": -2.72, "HISS": -2.97, "r²SCAN": -2.89}, {"member": "25%: interstitial O, 0.7 Å into the Si₀.₇₅Ge₀.₂₅ from interface 1, strained Si₀.₇₅Ge₀.₂₅(110) under nitrided SiO₂ (started beside O220), from the valence edge of Si₀.₇₅Ge₀.₂₅", "note": "In HSE06's charge +2, +1, −1 and −2 the defect's rebonding has left Si116 short of a bond, about 4 Å away and 0.9 Å into the Si₀.₇₅Ge₀.₂₅ from interface 1, strained Si₀.₇₅Ge₀.₂₅(110) under nitrided SiO₂. In charge +1 and −1 an unpaired electron is centred there. A carrier on such an atom counts as staying at the defect, but the place given and the model of the images don't follow it there. ", "HSE06": -3.02, "HISS": -3.31, "r²SCAN": -3.18}], "agreement": {"margin": 0.05, "all methods": {"on_each_member's_sign": {"agree": 2, "disagree": 0}, "on_each_pair's_order": {"agree": 1, "disagree": 0}}, "HISS against HSE06": {"on_each_member's_sign": {"agree": 2, "disagree": 0}, "on_each_pair's_order": {"agree": 1, "disagree": 0}, "mean_difference": -0.27, "mean_absolute_difference_as_percent_of_the_mean_size": 9.4, "mean_absolute_difference_in_changes_between_members_as_percent_of_their_mean_size": 13.3}, "r²SCAN against HSE06": {"on_each_member's_sign": {"agree": 2, "disagree": 0}, "on_each_pair's_order": {"agree": 1, "disagree": 0}, "mean_difference": -0.165, "mean_absolute_difference_as_percent_of_the_mean_size": 5.7, "mean_absolute_difference_in_changes_between_members_as_percent_of_their_mean_size": 3.3}}}]}